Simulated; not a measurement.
{"formula": "Ti6Ir5Pd", "space_group": "C2/m", "property": "relaxed structure and formation energy", "method": {"name": "r²SCAN", "program": "dft", "known_error": "On alloys and other crystals with few anions or none in our tests, it missed measured formation enthalpies by 0.05 eV per atom and volumes by 1.5% on average. Its competing phases and elements may have used any of our builds. Put on one zero, their energies agreed within 0.13 meV per atom in nine of ten, but about one magnetic run in fifty ended in another state."}, "notes": ["The values with spin–orbit coupling rest on a further run, with no atom moved and the spins started along c. All the others leave it out.", "The hull is built from a list of measured and predicted phases of these elements, in the same method. Most of those were relaxed by a learned potential and then loosely by DFT, which in a few left the potential's cell as it was.", "In our tests the cohesive energies of 22 transition metals missed by 0.4 eV per atom on average, and a compound carries its elements' errors in proportion.", "The states at the Fermi level are averaged over about 0.1 eV.", "A label such as Ti1 counts that element's sites, in the structure's order.", "The formation energy is relative to ω-Ti (lower in r²SCAN than its usual form), fcc Ir and fcc Pd (ferromagnetic in r²SCAN, unlike the real metal; the moments lower that metal by about 10 meV per Pd atom).", "Our list of phases has no other structure of this formula, so none was compared.", "r²SCAN can give a metal moments that are too large, or that the real one lacks, and can choose the wrong order."], "values": {"formation_energy_eV_per_atom": -0.879, "energy_above_hull_meV_per_atom": 18, "cohesive_energy_eV_per_atom": 6.53, "band_gap_eV": 0.0, "states_at_fermi_level_per_eV_per_atom": 0.59, "unenhanced_sommerfeld_coefficient_mJ_per_K2_per_mol_of_atoms": 1.38, "density_g_per_cm3": 12.55, "volume_Å3_per_atom": 14.94, "magnetic_order": "antiferromagnetic", "kind_of_order_is_decided_in_this_method": true, "net_moment_μB_per_formula_unit": 0.0, "formation_energy_with_spin_orbit_eV_per_atom": -0.874, "band_gap_with_spin_orbit_eV": 0.0, "states_at_fermi_level_with_spin_orbit_per_eV_per_atom": 0.59, "dimensions_of_bonding": 3, "is_polar": false, "nearest_neighbours_Å": {"Ti–Ir": 2.63, "Ti–Pd": 2.71}, "neighbours": {"Ti1": "6 Ir (2 at 2.69, 2 at 2.79 and 2 at 2.80 Å), 2 Pd at 2.73 Å and 4 Ti (2 at 2.78, 1 at 2.89 and 1 at 3.02 Å) [cuboctahedron]", "Ti2": "7 Ir at 2.63 to 2.73 Å, 1 Pd at 2.71 Å and 5 Ti at 2.78 to 3.29 Å", "Ir1": "8 Ti at 2.69 Å, 2 Ir at 2.88 Å and 2 Pd at 2.96 Å [cuboctahedron]", "Ir2": "8 Ti at 2.63 to 2.80 Å and 5 Ir at 2.88 to 3.13 Å", "Ir3": "8 Ti at 2.65 to 2.79 Å, 1 Pd at 2.86 Å and 4 Ir (2 at 2.96, 1 at 3.02 and 1 at 3.13 Å)", "Pd": "8 Ti (4 at 2.71 and 4 at 2.73 Å) and 4 Ir (2 at 2.86 and 2 at 2.96 Å) [cuboctahedron]"}, "lowest_mixture_of_other_formulas": [{"formula": "TiIr", "space_group": "Cmmm", "share_of_atoms": 0.75, "formation_energy_eV_per_atom": -0.957, "structure_is_from": "OQMD"}, {"formula": "Ti2Ir", "space_group": "I4/mmm", "share_of_atoms": 0.125, "formation_energy_eV_per_atom": -0.781, "structure_is_by_analogy": true}, {"formula": "TiPd2", "space_group": "Immm", "share_of_atoms": 0.125, "formation_energy_eV_per_atom": -0.649, "structure_is_from": "the Materials Project"}], "energy_above_that_mixture_meV_per_atom": 18}, "structure": {"cell": {"a": 13.536, "b": 5.913, "c": 4.538, "beta": 99.25}, "sites": [["Ti", "4g", 0, 0.2447, 0], ["Ti", "8j", 0.1637, 0.247, 0.6995], ["Ir", "2c", 0, 0, 0.5], ["Ir", "4i", 0.1741, 0, 0.2077], ["Ir", "4i", 0.3291, 0, 0.799], ["Pd", "2d", 0, 0.5, 0.5]], "relaxed_in": "r²SCAN", "before_relaxation": {"source": "a calculated one from the Alexandria database", "space_group": "C2/m", "cell": {"a": 13.675, "b": 5.898, "c": 4.571, "beta": 99.5}, "sites": [["Ti", "4g", 0, 0.2443, 0], ["Ti", "8j", 0.1659, 0.2474, 0.6917], ["Ir", "2c", 0, 0, 0.5], ["Ir", "4i", 0.1715, 0, 0.1981], ["Ir", "4i", 0.3316, 0, 0.81], ["Pd", "2d", 0, 0.5, 0.5]]}}, "notes_on_the_results": {"notes": ["DFT reaches this structure both by itself and after a learned potential has taken the relaxation's first steps. No distortion of lower symmetry was looked for, except any that an order of spins or orbitals brings, so the crystal may be unstable against one."]}, "run_times": {"relaxation_and_ground_state": ["The learned potential PET-MAD, first guess at the structure, which DFT may not use (12 atoms): 11 s on 4 vCPUs (AMD EPYC).", "r²SCAN single point, 5 runs (12 atoms): from 15 s to 18 s (both of those: 192 k-points, light settings) on 4 vCPUs (AMD EPYC), summing to 82 s.", "r²SCAN single point, 33 runs: from 11 s (12 atoms, 192 k-points, spin-polarised, light settings) to 66 s (24 atoms, 288 k-points, spin-polarised) on 16 vCPUs (AMD EPYC), summing to 14 min.", "r²SCAN relaxation, 8 runs: from 23 s (12 atoms, 90 k-points, spin-polarised, 6 steps) to 2.4 min (24 atoms, 288 k-points, spin-polarised, 5 steps) on 16 vCPUs (AMD EPYC), summing to 7.2 min.", "r²SCAN single point with band energies (24 atoms, 288 k-points, bands at 164 k-points, spin-polarised): 2.4 min on 16 vCPUs (AMD EPYC).", "r²SCAN single point with density of states (24 atoms, 60 k-points, 480-point k-mesh for the density of states, spin-polarised): 53 s on 16 vCPUs (AMD EPYC).", "r²SCAN+SOC single point with density of states (24 atoms, 60 k-points, 480-point k-mesh for the density of states): 3.0 min on 16 vCPUs (AMD EPYC).", "Together these used 7.4 vCPU-hours."]}}